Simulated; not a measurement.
{"formula": "Tm2Si2O7", "space_group": "C2/m", "property": "Bader charges", "method": {"name": "r²SCAN, with Bader's analysis of the density", "program": "our DFT code", "known_error": "In our tests on ten compounds of lanthanides with 4f in the core, our DFT code's charge on the lanthanide was 0.03 to 0.08 e higher than VASP's, and no other element's differed by more."}, "notes": ["Sites are numbered by element in the order of the structure's list, and are given only where an element's atoms differ by 0.05 e or more.", "A Bader charge is not an oxidation state: in a salt it's usually smaller, and in an alloy it also counts how the atoms share the space.", "Our own script averages the atoms' charges, and gives any maximum of the density on a bond between two like atoms of a non-metal or metalloid to those atoms.", "The remaining notes are on the crystal's structure and ground state.", "Tm is calculated as trivalent, with its 4f electrons held in the core, so their moment and levels are left out. Its PAW file is pslibrary's, regenerated with an added f projector that was set by agreement with VASP.", "Tm's empty 4f level may really lie below the conduction band, and narrow the gap.", "The gap in r²SCAN is usually too narrow, unless a real 4f level lies inside it."], "structure": {"cell": {"a": 6.773, "b": 8.844, "c": 4.718, "beta": 102.02}, "sites": [["Tm", "4g", 0, 0.3073, 0], ["Si", "4i", 0.2201, 0, 0.4117], ["O", "2c", 0, 0, 0.5], ["O", "4i", 0.384, 0, 0.7162], ["O", "8j", 0.2366, 0.1513, 0.2199]], "relaxed_in": "r²SCAN", "starting_structure": "a measured one from the Crystallography Open Database"}, "values": {"mean_charges_e": {"Tm": 2.27, "Si": 3.33, "O": -1.6}, "charges_of_unlike_sites_e": {"O1": -1.72, "O2": -1.58, "O3": -1.59}, "mean_basin_volumes_Å3": {"Tm": 12.8, "Si": 2.7, "O": 15.3}}, "ground_state": {"method": "r²SCAN", "program": "our DFT code", "energy_above_hull_meV_per_atom": 0, "magnetic_order_without_4f_moments": "none"}, "run_times": {"this_property": ["Our DFT code, r²SCAN single point with Bader charges (11 atoms, 288 k-points): 15 s on 4 vCPUs (AMD EPYC)."]}}